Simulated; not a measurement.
{"material": "amorphous Ti₀.₆Si₀.₄O₂ on Si", "family": "amorphous insulators on silicon, germanium and other cubic channels", "design": {"channel": "Si", "host": "Ti", "guest": "Si", "share": 0.4, "nitrogen": 0}, "what": "one periodic stack of amorphous Ti₀.₆Si₀.₄O₂ and Si(001), with two interfaces", "formula": "Ti24O96Si104", "method": "A stack is periodic, with two abrupt interfaces on Si(001), and has no native oxide, interlayer, hydrogen or fixed charge. The insulator has just enough extra anions to take the electrons of the faces' cut bonds. The insulator was melted and quenched between the faces by the learned potential PET-MAD, with every mass set to 25 u, under restraints that keep the channel whole, its back bonds free of anions, the anions apart and the film unpolarised. Then r²SCAN relaxed it for up to about eight steps at one k-point, with the channel's inner planes held, and lined up the two sides by the potentials at their atoms. The insulator's edges are medians over 6 cells of the glass alone, which PET-MAD quenched and r²SCAN relaxed. They are from PBE0 with 1/ε∞ of exact exchange, in one snapshot of PET-MAD's zero-point and 300 K vibrations. The channel's edges are HSE06's at r²SCAN's lattice, with the valence edge raised as spin–orbit coupling raises r²SCAN's. The code is our DFT code, but for the channel's lattice and spin–orbit shift and the glass's ε∞, which are VASP's.", "check_against_measurements": {"summary": "This method failed its check, against internal photoemission from one group on 12 channels and photoemission from seven groups on silicon. Between channels, a change in the insulator's conduction edge over the channel's valence edge was 0.68 eV off (root mean square), where 0.5 was allowed and predicting no change gives 0.70. A change of insulator was 0.69 eV off for electrons, against 0.64, and 0.87 for holes, against 0.92. Without silica, both were about twice as far off as predicting no change. Against internal photoemission, the conduction edges of insulators other than silica lay 0.5 eV too low on silicon, on average, and 0.5 eV too high on germanium. Barriers for holes were 0.7 eV too high on average, and Al₂O₃'s and HfO₂'s on silicon 0.9 to 2.3 eV too high. Nine of the alloy channels weren't compared, SiGe among them. The channel's gap, which the barrier for electrons subtracts, is unchecked, as are the density, the permittivity and the bonds.", "properties": {}}, "caveats": ["The potential feels no long-range field, and it sets where the ions near the interface end up, and so the interface's dipole. Melting eight pairs again in r²SCAN moved their mean barriers by up to 0.7 eV, and the standard errors leave that out.", "A stack has a gap if r²SCAN gives it over 0.3 eV at its one k-point. The others are averaged in, and the mean is unsound if they are the majority.", "By our own rule, a cell is partly crystallised if its cations' strongest Bragg peak is over half a perfect crystal's. Glassy ones have 0.15 to 0.4 of it, and some lie between.", "The hybrid's gaps of these glasses can miss those of real films by about 2 eV either way. Silica's is 9.9 eV against a measured 8.9 (Afanas'ev and Stesmans, 2000)."], "against_photoemission": "This very pair wasn't compared. In the check's TiO₂ on Si, the barrier for holes is 1.13 eV above one group's measured value. This design may miss by another amount.", "this_stack": {"electron_barrier_ev": 0.821, "hole_barrier_ev": 4.18, "r2scan_gap_at_one_k_point_ev": 0.137}, "mean_of_all_stacks": {"electron_barrier_ev": 0.97, "hole_barrier_ev": 4.032, "percent_with_a_gap": 70.0}, "partly_crystallised": false, "strongest_bragg_peak_of_the_cations": 0.204, "mean_atom_of_the_channel_faces": {"bonds_to_insulator_anions": 2.0, "bonds_to_insulator_cations": 0.0, "bonds_along_the_face": 0.0, "share_with_under_four_bonds": 0.0}, "largest_force_left_ev_angstrom": 0.081, "quench_ps": 13.8, "structure_from_learned_potential": {"lattice_angstrom": [[10.88, 0.0, 0.0], [0.0, 10.88, 0.0], [0.0, 0.0, 31.346]], "sites_fractional": [["Si", 0.0202, 0.0181, 0.433], ["Si", 0.2238, 0.2261, 0.4375], ["Si", 0.9689, 0.4799, 0.4339], ["Si", 0.2692, 0.759, 0.4348], ["Si", 0.4818, 0.9637, 0.4429], ["Si", 0.7615, 0.2693, 0.4292], ["Si", 0.5221, 0.5128, 0.4314], ["Si", 0.7252, 0.7194, 0.4345], ["Si", 0.1228, 0.3736, 0.3936], ["Si", 0.3794, 0.1207, 0.3978], ["Si", 0.1269, 0.8712, 0.3921], ["Si", 0.377, 0.6226, 0.3902], ["Si", 0.6243, 0.3757, 0.3861], ["Si", 0.875, 0.1227, 0.3905], ["Si", 0.6218, 0.8706, 0.3935], ["Si", 0.8719, 0.6244, 0.3899], ["Si", 0.9997, 0.2503, 0.3475], ["Si", 0.2534, 0.0006, 0.3495], ["Si", 0.9998, 0.7506, 0.3481], ["Si", 0.2482, 0.4973, 0.3487], ["Si", 0.4945, 0.2451, 0.3486], ["Si", 0.7474, 0.9964, 0.3489], ["Si", 0.4996, 0.7503, 0.3472], ["Si", 0.7511, 0.5008, 0.3452], ["Si", 0.125, 0.125, 0.3037], ["Si", 0.375, 0.375, 0.3037], ["Si", 0.125, 0.625, 0.3037], ["Si", 0.375, 0.875, 0.3037], ["Si", 0.625, 0.125, 0.3037], ["Si", 0.875, 0.375, 0.3037], ["Si", 0.625, 0.625, 0.3037], ["Si", 0.875, 0.875, 0.3037], ["Si", 0.0, 0.0, 0.2603], ["Si", 0.25, 0.25, 0.2603], ["Si", 0.0, 0.5, 0.2603], ["Si", 0.25, 0.75, 0.2603], ["Si", 0.5, 0.0, 0.2603], ["Si", 0.75, 0.25, 0.2603], ["Si", 0.5, 0.5, 0.2603], ["Si", 0.75, 0.75, 0.2603], ["Si", 0.125, 0.375, 0.2169], ["Si", 0.375, 0.125, 0.2169], ["Si", 0.125, 0.875, 0.2169], ["Si", 0.375, 0.625, 0.2169], ["Si", 0.625, 0.375, 0.2169], ["Si", 0.875, 0.125, 0.2169], ["Si", 0.625, 0.875, 0.2169], ["Si", 0.875, 0.625, 0.2169], ["Si", 0.0, 0.25, 0.1735], ["Si", 0.25, 0.0, 0.1735], ["Si", 0.0, 0.75, 0.1735], ["Si", 0.25, 0.5, 0.1735], ["Si", 0.5, 0.25, 0.1735], ["Si", 0.75, 0.0, 0.1735], ["Si", 0.5, 0.75, 0.1735], ["Si", 0.75, 0.5, 0.1735], ["Si", 0.125, 0.125, 0.1302], ["Si", 0.375, 0.375, 0.1302], ["Si", 0.125, 0.625, 0.1302], ["Si", 0.375, 0.875, 0.1302], ["Si", 0.625, 0.125, 0.1302], ["Si", 0.875, 0.375, 0.1302], ["Si", 0.625, 0.625, 0.1302], ["Si", 0.875, 0.875, 0.1302], ["Si", 0.0, 0.0038, 0.0873], ["Si", 0.2477, 0.2506, 0.087], ["Si", 0.0009, 0.5, 0.0844], ["Si", 0.2486, 0.749, 0.0861], ["Si", 0.5034, 0.9996, 0.0888], ["Si", 0.7505, 0.2488, 0.0872], ["Si", 0.4999, 0.5032, 0.0868], ["Si", 0.7511, 0.7448, 0.0874], ["Si", 0.1273, 0.3715, 0.0405], ["Si", 0.3823, 0.1284, 0.0475], ["Si", 0.1255, 0.8817, 0.0444], ["Si", 0.3752, 0.6247, 0.0421], ["Si", 0.6267, 0.3769, 0.0454], ["Si", 0.8757, 0.1262, 0.0431], ["Si", 0.6248, 0.871, 0.0468], ["Si", 0.8707, 0.6251, 0.0408], ["Si", 0.9747, 0.272, 0.9986], ["Si", 0.2745, 0.9933, 0.0053], ["Si", 0.9795, 0.7767, 0.0033], ["Si", 0.281, 0.4703, 0.0], ["Si", 0.4892, 0.2658, 0.0037], ["Si", 0.7688, 0.9736, 0.0055], ["Si", 0.477, 0.7792, 0.0023], ["Si", 0.7596, 0.4779, 0.9984], ["O", 0.0618, 0.5981, 0.726], ["Si", 0.7372, 0.0293, 0.5702], ["O", 0.9183, 0.5534, 0.5726], ["Ti", 0.9004, 0.0715, 0.826], ["O", 0.1799, 0.0456, 0.7275], ["O", 0.3256, 0.0248, 0.5329], ["O", 0.2268, 0.1077, 0.6416], ["Si", 0.8817, 0.8626, 0.5045], ["Ti", 0.1407, 0.504, 0.6144], ["Si", 0.9023, 0.2516, 0.9082], ["O", 0.6249, 0.8436, 0.6584], ["O", 0.8735, 0.3814, 0.9934], ["O", 0.7565, 0.9406, 0.7652], ["Ti", 0.2535, 0.9897, 0.6795], ["O", 0.3097, 0.2616, 0.5643], ["Ti", 0.0528, 0.7367, 0.6903], ["Si", 0.5569, 0.214, 0.7001], ["Ti", 0.7188, 0.4331, 0.8951], ["O", 0.1101, 0.9261, 0.9152], ["O", 0.3914, 0.9694, 0.6058], ["O", 0.9788, 0.1881, 0.6641], ["Ti", 0.7067, 0.4278, 0.6617], ["O", 0.4504, 0.5913, 0.8955], ["O", 0.8521, 0.7754, 0.6111], ["Si", 0.828, 0.8204, 0.8702], ["Ti", 0.7655, 0.7536, 0.6583], ["O", 0.5757, 0.065, 0.8936], ["O", 0.6513, 0.3309, 0.7066], ["O", 0.2124, 0.9393, 0.8105], ["O", 0.7846, 0.7608, 0.8234], ["Ti", 0.7106, 0.6075, 0.8054], ["O", 0.9556, 0.9565, 0.4741], ["O", 0.5833, 0.1371, 0.7457], ["O", 0.7608, 0.4442, 0.7923], ["Si", 0.0788, 0.7806, 0.9134], ["O", 0.2431, 0.1768, 0.7929], ["O", 0.9941, 0.2289, 0.9485], ["O", 0.4013, 0.7734, 0.5438], ["O", 0.217, 0.1056, 0.8734], ["O", 0.5124, 0.3811, 0.7813], ["O", 0.3676, 0.8664, 0.4472], ["O", 0.5575, 0.4398, 0.635], ["Ti", 0.941, 0.5084, 0.75], ["Si", 0.2735, 0.0687, 0.8263], ["O", 0.9477, 0.1764, 0.8672], ["O", 0.1144, 0.2786, 0.7283], ["Ti", 0.8737, 0.8188, 0.7645], ["Si", 0.0233, 0.3104, 0.6884], ["O", 0.8622, 0.3756, 0.4394], ["Ti", 0.8177, 0.1575, 0.6538], ["O", 0.8112, 0.0345, 0.6155], ["O", 0.0471, 0.6436, 0.6407], ["O", 0.6967, 0.4906, 0.9507], ["O", 0.3712, 0.8829, 0.9936], ["O", 0.0317, 0.4625, 0.7948], ["Si", 0.6878, 0.2756, 0.5225], ["O", 0.217, 0.4898, 0.8582], ["O", 0.5343, 0.9761, 0.491], ["O", 0.6832, 0.573, 0.8649], ["O", 0.0961, 0.4029, 0.566], ["O", 0.8203, 0.969, 0.8655], ["Ti", 0.2883, 0.5734, 0.9019], ["Ti", 0.9797, 0.6982, 0.5822], ["Si", 0.4601, 0.5132, 0.7636], ["O", 0.9622, 0.7633, 0.8826], ["O", 0.2563, 0.2833, 0.4855], ["O", 0.9896, 0.2816, 0.5097], ["O", 0.4572, 0.43, 0.4675], ["O", 0.546, 0.3034, 0.5347], ["O", 0.4551, 0.5237, 0.7122], ["O", 0.0432, 0.7261, 0.9601], ["O", 0.0876, 0.3998, 0.6548], ["O", 0.6392, 0.3267, 0.8566], ["O", 0.8017, 0.1108, 0.7108], ["O", 0.419, 0.0391, 0.8326], ["Si", 0.724, 0.0818, 0.7521], ["O", 0.6039, 0.1272, 0.6604], ["O", 0.5995, 0.9795, 0.5807], ["Ti", 0.1361, 0.2606, 0.5349], ["O", 0.297, 0.4962, 0.6334], ["O", 0.1724, 0.8392, 0.6742], ["O", 0.8809, 0.3957, 0.8948], ["O", 0.7866, 0.3117, 0.6321], ["O", 0.6225, 0.6156, 0.4495], ["Si", 0.4743, 0.9705, 0.8746], ["O", 0.7581, 0.2195, 0.9216], ["Ti", 0.6556, 0.3152, 0.8004], ["O", 0.0109, 0.1211, 0.7841], ["Ti", 0.2763, 0.1049, 0.5846], ["O", 0.5473, 0.2091, 0.9599], ["O", 0.7359, 0.1679, 0.5531], ["O", 0.8338, 0.6466, 0.7613], ["Ti", 0.5788, 0.7103, 0.9021], ["O", 0.3517, 0.508, 0.539], ["O", 0.423, 0.2723, 0.6899], ["Si", 0.2289, 0.0149, 0.9143], ["O", 0.7483, 0.5903, 0.6691], ["O", 0.2379, 0.5157, 0.9537], ["O", 0.2339, 0.0712, 0.9625], ["O", 0.7724, 0.3964, 0.5286], ["O", 0.9713, 0.8998, 0.8124], ["O", 0.7923, 0.774, 0.4766], ["Ti", 0.4197, 0.4307, 0.6657], ["O", 0.1193, 0.1211, 0.5638], ["Ti", 0.3981, 0.3615, 0.5183], ["Ti", 0.5268, 0.9735, 0.6435], ["O", 0.5281, 0.8342, 0.8671], ["O", 0.7967, 0.9406, 0.5358], ["O", 0.0511, 0.8275, 0.7486], ["O", 0.3859, 0.3665, 0.9902], ["O", 0.56, 0.615, 0.7826], ["O", 0.159, 0.652, 0.5725], ["O", 0.3216, 0.5359, 0.7797], ["O", 0.2052, 0.7166, 0.8993], ["O", 0.1229, 0.1183, 0.4497], ["O", 0.7367, 0.772, 0.907], ["Ti", 0.284, 0.6599, 0.5333], ["O", 0.2281, 0.6913, 0.4789], ["O", 0.1392, 0.71, 0.8131], ["O", 0.8755, 0.8784, 0.9899], ["O", 0.8838, 0.8001, 0.7001], ["O", 0.9913, 0.5253, 0.4829], ["O", 0.908, 0.3884, 0.7101], ["Ti", 0.9364, 0.4333, 0.5287], ["O", 0.4202, 0.9758, 0.6884], ["O", 0.6982, 0.0201, 0.9631], ["O", 0.3611, 0.9488, 0.9077], ["O", 0.5359, 0.7395, 0.9573], ["O", 0.9775, 0.7846, 0.5321], ["Si", 0.6446, 0.1265, 0.9332], ["Ti", 0.4536, 0.9334, 0.5441], ["Si", 0.1337, 0.1568, 0.7572], ["O", 0.6968, 0.2258, 0.4733], ["Ti", 0.1751, 0.5471, 0.8068], ["Si", 0.1061, 0.8461, 0.7967], ["O", 0.7605, 0.159, 0.7966]]}, "structure_after_r2scan": {"lattice_angstrom": [[10.88, 0.0, 0.0], [0.0, 10.88, 0.0], [0.0, 0.0, 31.346]], "sites_fractional": [["Si", 0.0232, 0.0188, 0.4298], ["Si", 0.225, 0.2265, 0.4356], ["Si", 0.9715, 0.479, 0.4315], ["Si", 0.2723, 0.7606, 0.4326], ["Si", 0.4837, 0.9647, 0.4393], ["Si", 0.7641, 0.2701, 0.4272], ["Si", 0.5241, 0.513, 0.4288], ["Si", 0.7262, 0.7187, 0.433], ["Si", 0.1253, 0.3739, 0.3925], ["Si", 0.3817, 0.1223, 0.3972], ["Si", 0.1292, 0.8712, 0.3906], ["Si", 0.3782, 0.6228, 0.3891], ["Si", 0.6261, 0.3752, 0.3849], ["Si", 0.8759, 0.1228, 0.3893], ["Si", 0.6243, 0.8701, 0.3924], ["Si", 0.8739, 0.6254, 0.3893], ["Si", 0.0004, 0.2511, 0.3468], ["Si", 0.255, 0.0017, 0.3487], ["Si", 0.0005, 0.7512, 0.3472], ["Si", 0.2492, 0.4981, 0.3477], ["Si", 0.4953, 0.2456, 0.3477], ["Si", 0.7482, 0.9967, 0.3479], ["Si", 0.5007, 0.7506, 0.3464], ["Si", 0.7525, 0.5018, 0.3446], ["Si", 0.125, 0.125, 0.3037], ["Si", 0.375, 0.375, 0.3037], ["Si", 0.125, 0.625, 0.3037], ["Si", 0.375, 0.875, 0.3037], ["Si", 0.625, 0.125, 0.3037], ["Si", 0.875, 0.375, 0.3037], ["Si", 0.625, 0.625, 0.3037], ["Si", 0.875, 0.875, 0.3037], ["Si", 0.0, 0.0, 0.2603], ["Si", 0.25, 0.25, 0.2603], ["Si", 0.0, 0.5, 0.2603], ["Si", 0.25, 0.75, 0.2603], ["Si", 0.5, 0.0, 0.2603], ["Si", 0.75, 0.25, 0.2603], ["Si", 0.5, 0.5, 0.2603], ["Si", 0.75, 0.75, 0.2603], ["Si", 0.125, 0.375, 0.2169], ["Si", 0.375, 0.125, 0.2169], ["Si", 0.125, 0.875, 0.2169], ["Si", 0.375, 0.625, 0.2169], ["Si", 0.625, 0.375, 0.2169], ["Si", 0.875, 0.125, 0.2169], ["Si", 0.625, 0.875, 0.2169], ["Si", 0.875, 0.625, 0.2169], ["Si", 0.0, 0.25, 0.1735], ["Si", 0.25, 0.0, 0.1735], ["Si", 0.0, 0.75, 0.1735], ["Si", 0.25, 0.5, 0.1735], ["Si", 0.5, 0.25, 0.1735], ["Si", 0.75, 0.0, 0.1735], ["Si", 0.5, 0.75, 0.1735], ["Si", 0.75, 0.5, 0.1735], ["Si", 0.125, 0.125, 0.1302], ["Si", 0.375, 0.375, 0.1302], ["Si", 0.125, 0.625, 0.1302], ["Si", 0.375, 0.875, 0.1302], ["Si", 0.625, 0.125, 0.1302], ["Si", 0.875, 0.375, 0.1302], ["Si", 0.625, 0.625, 0.1302], ["Si", 0.875, 0.875, 0.1302], ["Si", 0.999, 0.004, 0.0871], ["Si", 0.2459, 0.2522, 0.0868], ["Si", 0.9991, 0.5006, 0.0842], ["Si", 0.248, 0.7496, 0.086], ["Si", 0.5021, 0.001, 0.0887], ["Si", 0.7495, 0.2499, 0.087], ["Si", 0.4988, 0.5041, 0.0868], ["Si", 0.7492, 0.7466, 0.087], ["Si", 0.1243, 0.3724, 0.0394], ["Si", 0.3796, 0.1292, 0.0473], ["Si", 0.1229, 0.8804, 0.044], ["Si", 0.3744, 0.6258, 0.0415], ["Si", 0.6237, 0.3767, 0.0451], ["Si", 0.8742, 0.1269, 0.0426], ["Si", 0.6229, 0.8736, 0.0459], ["Si", 0.8687, 0.6255, 0.0401], ["Si", 0.9707, 0.2725, 0.9974], ["Si", 0.271, 0.9938, 0.0057], ["Si", 0.9762, 0.7776, 0.0024], ["Si", 0.2793, 0.4718, 0.9998], ["Si", 0.4847, 0.2675, 0.0035], ["Si", 0.7677, 0.9755, 0.0046], ["Si", 0.474, 0.7827, 0.002], ["Si", 0.757, 0.4776, 0.9984], ["O", 0.066, 0.6004, 0.7219], ["Si", 0.7448, 0.0337, 0.5672], ["O", 0.9251, 0.5574, 0.5708], ["Ti", 0.8967, 0.0775, 0.8238], ["O", 0.185, 0.052, 0.727], ["O", 0.3335, 0.03, 0.5291], ["O", 0.2313, 0.1035, 0.6388], ["Si", 0.8848, 0.8629, 0.5013], ["Ti", 0.1455, 0.5075, 0.6122], ["Si", 0.8975, 0.2558, 0.9074], ["O", 0.6288, 0.842, 0.6533], ["O", 0.8692, 0.3812, 0.9897], ["O", 0.7519, 0.9383, 0.7609], ["Ti", 0.2571, 0.9932, 0.6789], ["O", 0.3136, 0.2613, 0.5627], ["Ti", 0.0551, 0.7423, 0.6876], ["Si", 0.559, 0.2122, 0.6952], ["Ti", 0.7158, 0.4394, 0.8954], ["O", 0.1055, 0.9308, 0.9144], ["O", 0.3997, 0.9707, 0.6012], ["O", 0.9825, 0.1905, 0.6626], ["Ti", 0.7101, 0.4286, 0.6582], ["O", 0.4482, 0.5969, 0.8937], ["O", 0.8583, 0.7798, 0.6082], ["Si", 0.826, 0.8242, 0.8678], ["Ti", 0.7703, 0.7541, 0.6545], ["O", 0.5731, 0.0697, 0.8929], ["O", 0.6545, 0.3284, 0.702], ["O", 0.2067, 0.9481, 0.81], ["O", 0.7849, 0.763, 0.821], ["Ti", 0.7134, 0.607, 0.8045], ["O", 0.9574, 0.953, 0.4698], ["O", 0.5803, 0.1302, 0.7394], ["O", 0.7624, 0.4442, 0.7917], ["Si", 0.0751, 0.7853, 0.9125], ["O", 0.2375, 0.1847, 0.7936], ["O", 0.9903, 0.2287, 0.9468], ["O", 0.4073, 0.7766, 0.5398], ["O", 0.2099, 0.1125, 0.8739], ["O", 0.5161, 0.3783, 0.7782], ["O", 0.3697, 0.8679, 0.4455], ["O", 0.561, 0.4425, 0.632], ["Ti", 0.9482, 0.5132, 0.7473], ["Si", 0.2676, 0.0768, 0.8272], ["O", 0.9398, 0.1847, 0.8646], ["O", 0.1176, 0.283, 0.7265], ["Ti", 0.8735, 0.8207, 0.7619], ["Si", 0.0268, 0.3139, 0.6865], ["O", 0.8647, 0.3759, 0.4379], ["Ti", 0.8217, 0.1603, 0.6514], ["O", 0.8186, 0.0384, 0.6126], ["O", 0.0532, 0.6474, 0.6387], ["O", 0.6923, 0.4956, 0.9504], ["O", 0.3675, 0.885, 0.9916], ["O", 0.0378, 0.4682, 0.7924], ["Si", 0.6918, 0.2802, 0.5203], ["O", 0.2159, 0.4943, 0.8582], ["O", 0.5401, 0.9779, 0.4873], ["O", 0.6824, 0.5773, 0.8635], ["O", 0.1028, 0.407, 0.5634], ["O", 0.8174, 0.9728, 0.8617], ["Ti", 0.2864, 0.5795, 0.902], ["Ti", 0.9869, 0.7023, 0.5791], ["Si", 0.4633, 0.5117, 0.7621], ["O", 0.9612, 0.7695, 0.88], ["O", 0.2575, 0.2849, 0.4839], ["O", 0.9924, 0.2827, 0.5083], ["O", 0.4575, 0.4289, 0.4648], ["O", 0.5501, 0.3083, 0.5331], ["O", 0.457, 0.5223, 0.7106], ["O", 0.0376, 0.7282, 0.9583], ["O", 0.09, 0.4018, 0.652], ["O", 0.6356, 0.3319, 0.8561], ["O", 0.8022, 0.11, 0.7079], ["O", 0.4133, 0.0474, 0.8326], ["Si", 0.7205, 0.0803, 0.7484], ["O", 0.6066, 0.1286, 0.6547], ["O", 0.6074, 0.9822, 0.5767], ["Ti", 0.1393, 0.2625, 0.5329], ["O", 0.3016, 0.4985, 0.6307], ["O", 0.1758, 0.844, 0.6715], ["O", 0.8769, 0.4005, 0.8941], ["O", 0.7922, 0.3146, 0.6287], ["O", 0.6236, 0.6148, 0.4479], ["Si", 0.4692, 0.9774, 0.8745], ["O", 0.7534, 0.2235, 0.9199], ["Ti", 0.657, 0.3169, 0.8009], ["O", 0.0068, 0.1263, 0.7813], ["Ti", 0.281, 0.1048, 0.5811], ["O", 0.5442, 0.211, 0.9597], ["O", 0.7414, 0.1731, 0.551], ["O", 0.838, 0.6468, 0.7594], ["Ti", 0.5742, 0.7172, 0.9013], ["O", 0.3559, 0.5114, 0.5366], ["O", 0.4254, 0.2718, 0.6851], ["Si", 0.2233, 0.0209, 0.9149], ["O", 0.756, 0.5904, 0.6649], ["O", 0.2363, 0.5215, 0.9533], ["O", 0.228, 0.074, 0.9633], ["O", 0.7769, 0.401, 0.526], ["O", 0.9687, 0.9042, 0.8089], ["O", 0.7915, 0.7732, 0.4757], ["Ti", 0.4239, 0.4318, 0.6632], ["O", 0.1243, 0.1192, 0.5604], ["Ti", 0.4021, 0.3645, 0.5156], ["Ti", 0.5306, 0.9738, 0.6392], ["O", 0.5218, 0.8407, 0.8661], ["O", 0.8062, 0.9466, 0.5329], ["O", 0.0527, 0.8298, 0.7464], ["O", 0.3826, 0.3675, 0.9878], ["O", 0.564, 0.6135, 0.7804], ["O", 0.1641, 0.655, 0.5706], ["O", 0.3255, 0.5352, 0.7791], ["O", 0.2017, 0.7217, 0.8977], ["O", 0.1242, 0.119, 0.4477], ["O", 0.7336, 0.777, 0.9042], ["Ti", 0.2893, 0.6635, 0.5308], ["O", 0.2319, 0.6917, 0.477], ["O", 0.1425, 0.7154, 0.8108], ["O", 0.8731, 0.8796, 0.9881], ["O", 0.8857, 0.8017, 0.6971], ["O", 0.9962, 0.5247, 0.4808], ["O", 0.9113, 0.3917, 0.7079], ["Ti", 0.9413, 0.4367, 0.5268], ["O", 0.424, 0.9763, 0.6842], ["O", 0.7, 0.0228, 0.9614], ["O", 0.3558, 0.9566, 0.9073], ["O", 0.5329, 0.7472, 0.9559], ["O", 0.9822, 0.7852, 0.5288], ["Si", 0.6418, 0.1298, 0.9331], ["Ti", 0.4618, 0.9366, 0.5398], ["Si", 0.1334, 0.1621, 0.7563], ["O", 0.6982, 0.2289, 0.4715], ["Ti", 0.1795, 0.5513, 0.8068], ["Si", 0.1053, 0.8512, 0.795], ["O", 0.755, 0.1585, 0.793]]}, "definitions": "The barrier for holes is the channel's valence edge less the insulator's, and that for electrons is the insulator's conduction edge less the channel's. By our own rule, the glass's valence edge passes over one filled level for every 20 anions, which in oxides usually puts it 0.2 to 0.7 eV under the highest, and with nitrogen can put it further. Its conduction edge passes over up to as many empty levels that are spread over fewer than ten atoms.", "run_times": ["r²SCAN and HSE06 on the channel's crystal in our DFT code (8 atoms): 26 s on 16 vCPUs (Intel Xeon).", "melt, quench and vibrations of the glass with PET-MAD, 6 runs (105 atoms): 3,016 to 3,149 s each on 4 vCPUs (AMD EPYC).", "r²SCAN relaxation of the glass in our DFT code, 6 runs (105 atoms): 225 to 812 s each on 16 vCPUs (AMD EPYC, Intel Xeon).", "levels of the glass in our DFT code, once with HSE06 and twice with dielectric-dependent PBE0, 6 runs (105 atoms): 251 to 456 s each on 16 vCPUs (AMD EPYC, Intel Xeon).", "melt and quench of the insulator on the channel with PET-MAD, 10 runs (224 atoms): 830 to 1,392 s each on 16 vCPUs (AMD EPYC, Intel Xeon).", "r²SCAN relaxation of the stack in our DFT code, 10 runs (224 atoms): 126 to 405 s each on 16 vCPUs (Intel Xeon)."]}